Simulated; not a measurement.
{"formula": "LiTaO3", "space_group": "R3c", "property": "a dopant's or impurity's charge states, levels and formation energy", "of": {"defect": "interstitial Mn"}, "series": ["Guests between the atoms in LiTaO3 (R3c)", "Mn between the atoms in different crystals"], "results": {"r²SCAN": {"method": {"name": "r²SCAN supercell at one k-point, searched from several starting structures in PBEsol, with more supplied afterwards, corrected for its size, and set against HSE06's band edges", "program": "VASP 6.6.1 for the supercells and the alignment of the band edges, and our DFT code for the host's permittivities, gap in HSE06 and competing phases, with our own scripts for the search, the relaxations and the size correction", "known_error": "As it's run here, against 10 measured levels of interstitials (all in Si or Ge), this method was 0.08 eV off on average, or 7% of the gap (18% at worst), where guessing mid-gap is 27% off. Any that it didn't find in the gap (2) count as at its edge. That passed our mark. The tests of the method as it's run here weren't blind: the calculation, and our rules for which values count, were refined after results on those cases had been seen, though nothing was fitted to them. Formation energies were checked only for 8 interstitial 3d metals in Si, and were 0.43 eV (16%) from measured ones on average, and mostly too low.", "formation_energies": "They are VASP's, all lowered by 0.10 eV, which is our DFT code's difference from it on single points at a charge of +3, each with its own elements. That is because VASP's PAW files here are lighter. At a charge of +7 the shifted energy still lies about 0.22 eV above our DFT code's."}, "values": {"host_band_gap_in_HSE06_eV": 5.44, "stable_charges": null, "transition_levels": [{"charges": "+4/+3", "above_valence_band_eV": 2.61, "below_conduction_band_eV": 2.83}, {"charges": "+3/+2", "above_valence_band_eV": 2.74, "below_conduction_band_eV": 2.7}, {"charges": "+2/+1", "above_valence_band_eV": null, "below_conduction_band_eV": null}], "formation_energy_with_fermi_level_at_valence_band_top_eV": {"+4": -12.65, "+3": -10.04, "+2": -7.3, "+1": null}, "formation_energy_with_fermi_level_in_mid_gap_eV": -1.89, "growth_for_these_energies": {"favours_the_defect": "most", "chemical_potentials_from_elements_at_0_K_eV": {"Mn": 0.0}, "in_equilibrium_with": ["elemental Mn"]}, "unpaired_electrons": {"+4": 3, "+3": 4, "+2": 5}, "capture_of_a_carrier": {"charge_before": 2, "captures": "hole", "zero_phonon_line_eV": 2.74, "relaxation_energy_eV": 1.41, "mean_phonon_energy_meV": 49, "huang_rhys_factor": 28.9, "classical_barrier_to_nonradiative_capture_eV": 0.31, "emission_peak_if_radiative_eV": 1.33, "emission_width_at_300_K_eV": 0.72}}, "bader_charges": {"method": "Bader's partition of r²SCAN's density in our DFT code, on VASP's structures and spins, in units of e. They are usually much smaller than formal charges.", "by_the_cell's_charge": {"+7": {"guest": 2.07, "nearest_neighbours": [{"element": "O", "count": 6, "mean_charge": -1.13, "in_the_perfect_crystal": -1.32}]}, "+4": {"guest": 2.01, "nearest_neighbours": [{"element": "O", "count": 6, "mean_charge": -1.25, "in_the_perfect_crystal": -1.32}]}, "+3": {"guest": 1.83, "nearest_neighbours": [{"element": "O", "count": 6, "mean_charge": -1.3, "in_the_perfect_crystal": -1.32}]}, "+2": {"guest": 1.53, "nearest_neighbours": [{"element": "O", "count": 6, "mean_charge": -1.34, "in_the_perfect_crystal": -1.32}]}, "−2": {"guest": 0.49, "nearest_neighbours": [{"element": "O", "count": 3, "mean_charge": -1.32, "in_the_perfect_crystal": -1.32}]}}}, "second_code": {"method": "Our DFT code repeated the stable states in r²SCAN as single points on VASP's structures and spins, with its own PAW files and its own energies of the elements. It then searched each for a lower electronic state, with the spin free and the atoms held. The structures, the band edges, any change in a larger supercell and any hydrogen-like estimate are taken from the first calculation, so those aren't checked.", "levels_above_valence_band": {"(+4/+3)": {"VASP_eV": 2.61, "dft_eV": 2.68, "difference_as_percent_of_the_gap": 1.3}, "(+3/+2)": {"VASP_eV": 2.74, "dft_eV": 2.8, "difference_as_percent_of_the_gap": 1.1}}, "formation_energy_from_the_elements_in_mid_gap": {"VASP_eV": -1.78, "dft_eV": -1.89, "difference_as_percent": -5.8}, "search_by_charge": {"+7": "It found no state more than 0.05 eV lower.", "+4": "It found no state more than 0.05 eV lower.", "+3": "It found no state more than 0.05 eV lower.", "+2": "It found no state more than 0.05 eV lower.", "−2": "It found no state more than 0.05 eV lower."}}}, "HSE06": {"method": {"name": "HSE06 supercell at one k-point, with the atoms relaxed from where r²SCAN left them after a search in PBEsol, and also from where the other hybrid did, and from the structures that were supplied afterwards, and corrected for its size", "program": "Our DFT code, after the semilocal runs in VASP 6.6.1, with our own scripts for the search, the relaxations and the size correction", "known_error": "As it's run here, against 9 measured levels of interstitials (all in Si or Ge), this method was 0.13 eV off on average, or 12% of the gap (28% at worst), where guessing mid-gap is 26% off. Any that it didn't find in the gap (2) count as at its edge. That missed our pass mark, since it lacked over a fifth of the levels. It gave no value for 1 more. The tests of the method as it's run here weren't blind: the calculation, and our rules for which values count, were refined after results on those cases had been seen, though nothing was fitted to them."}, "values": {"host_band_gap_eV": 5.43, "stable_charges": null, "transition_levels": [{"charges": "+4/+3", "above_valence_band_eV": 2.12, "below_conduction_band_eV": 3.3}, {"charges": "+3/+2", "above_valence_band_eV": 2.45, "below_conduction_band_eV": 2.97}, {"charges": "+2/+1", "above_valence_band_eV": null, "below_conduction_band_eV": null}, {"charges": "+1/0", "above_valence_band_eV": null, "below_conduction_band_eV": null}], "capture_of_a_carrier": {"charge_before": 3, "captures": "electron", "zero_phonon_line_eV": 2.97, "relaxation_energy_eV": 1.76, "mean_phonon_energy_meV": 65, "huang_rhys_factor": 27.2, "classical_barrier_to_nonradiative_capture_eV": 0.21, "emission_peak_if_radiative_eV": 1.22, "emission_width_at_300_K_eV": 0.86}}}, "DD-RSH-CAM": {"method": {"name": "DD-RSH-CAM supercell at one k-point, with the atoms relaxed from where r²SCAN left them after a search in PBEsol, and from the structures that were supplied afterwards, and corrected for its size", "program": "Our DFT code, after the semilocal runs in VASP 6.6.1, with our own scripts for the search, the relaxations and the size correction", "known_error": "As it's run here, against 9 measured levels of interstitials (all in Si or Ge), this method was 0.23 eV off on average, or 20% of the gap (54% at worst), and mostly too high, where guessing mid-gap is 26% off. Any that it didn't find in the gap (2) count as at its edge. That missed our pass mark, since it lacked over a fifth of the levels. It gave no value for 1 more. The tests of the method as it's run here weren't blind: the calculation, and our rules for which values count, were refined after results on those cases had been seen, though nothing was fitted to them."}, "values": {"stable_charges": null, "transition_levels": null}}}, "agreement": "This defect has no settled list of stable charges in r²SCAN, HSE06 or DD-RSH-CAM, so the functionals aren't compared on those, or on whether it has donor or acceptor levels. Of the levels that can be compared, (+4/+3) differs most: r²SCAN and HSE06 put it 48% and 39% of the way up their gaps, and differ by 9% of the gap. Levels that aren't settled in r²SCAN, HSE06 and DD-RSH-CAM are left out of this comparison, and may differ more. These results aren't independent: they share the structures that were supplied, the hybrids otherwise start from r²SCAN's structures and spins, or from each other's, and try no other charge, and r²SCAN takes HSE06's band edges. At a charge of −1 and −2 the two hybrids ended in different structures. Each tried the other's only where its notes say so, and no value of r²SCAN's comes from either.", "formation_energy_from_the_elements_in_mid_gap": {"about": "The guest comes from its element at 0 K, and any atom that it replaces returns to its own, so no compound limits their chemical potentials. The Fermi level is in the middle of HSE06's gap, and each method has its own lowest charge there. The elements have r²SCAN's structures and magnetic orders in each method, but for weak moments and moves worth under 0.05 eV, and any change that r²SCAN found in a larger supercell is added in each. Unless it's noted otherwise, the r²SCAN and rev-vdW-DF2 values are VASP's, shifted by our DFT code's difference from it on single points in r²SCAN. The HSE06 value comes from the same code and supercells as its levels, with no dispersion forces. The rev-vdW-DF2 value comes from single points in VASP on r²SCAN's structures and spins, at each charge within 0.5 eV of the lowest in r²SCAN. HSE06's and rev-vdW-DF2's formation energies haven't been checked against measurements. The charge in mid-gap is +3 in r²SCAN, +4 in rev-vdW-DF2.", "r²SCAN": {"program": "VASP, shifted towards our DFT code", "charge": 3, "energy_eV": -1.89}, "HSE06": {"no_value": "It isn't settled in this method."}, "rev-vdW-DF2": {"program": "VASP, shifted towards our DFT code", "charge": 4, "energy_eV": -1.2}, "agreement": {"on_the_sign": "they agree", "spread_eV": 0.69, "spread_as_percent_of_the_mean_size": 45}}, "explaining_quantities": {"about": "These are for the first supercell, and the charges that came out stable, except those whose energy is only an estimate. Each functional relaxes from the last one's structure, and stops once it's predicted to gain under 8 meV more (16 in r²SCAN, after its first step), so distances may be a few hundredths of an Å off its own minimum, or still the last one's. One k-point can split bonds that should be equal, by as much as 6% for a soft centre in a narrow gap, and so a splitting of that size doesn't show a real distortion. A guest's move off its site may be false too. Orbitals are Kohn–Sham ones at the supercell's one k-point, which misses the band edges, and count from that functional's own valence-band top with no correction for the cell's charge, so they aren't transition levels. The nearest atoms needn't all be bonded.", "host_band_edges_on_r²SCAN's_structure_with_the_mean_potentials_aligned": {"r²SCAN": {"valence_band_top_eV": 0.0, "conduction_band_bottom_eV": 4.33}, "HSE06": {"valence_band_top_eV": -0.72, "conduction_band_bottom_eV": 4.71}}, "host_static_permittivity_in_r²SCAN_principal_values": [34.2, 39.5, 39.5], "r²SCAN": {"moments_and_shares": "within VASP's atomic spheres", "by_charge": {"+7": {"is_settled": false, "nearest_atoms_Å": {"O": [1.84, 1.85, 1.89, 1.93, 1.94, 1.95]}, "largest_move_of_a_host_atom_Å": 3.14, "the_cell's_moment_μB": 2, "moment_on_the_guest_μB": 2.61, "highest_filled_orbital": {"eV": 0.04, "percent_on_the_guest": 13}, "lowest_empty_orbital": {"eV": 0.37, "percent_on_the_guest": 18}}, "+4": {"is_settled": false, "nearest_atoms_Å": {"O": [1.91, 1.92, 1.93, 1.94, 1.94, 1.94]}, "largest_move_of_a_host_atom_Å": 3.07, "the_cell's_moment_μB": 3, "moment_on_the_guest_μB": 2.86, "highest_filled_orbital": {"eV": 0.01, "percent_on_the_guest": 13}, "lowest_empty_orbital": {"eV": 2.73, "percent_on_the_guest": 59}}, "+3": {"is_settled": false, "nearest_atoms_Å": {"O": [1.94, 1.95, 1.98, 2.01, 2.1, 2.25]}, "largest_move_of_a_host_atom_Å": 3.08, "the_cell's_moment_μB": 4, "moment_on_the_guest_μB": 3.7, "highest_filled_orbital": {"eV": 1.6, "percent_on_the_guest": 60}, "lowest_empty_orbital": {"eV": 2.72, "percent_on_the_guest": 62}}, "+2": {"is_settled": false, "nearest_atoms_Å": {"O": [2.05, 2.05, 2.07, 2.3, 2.3, 2.34]}, "largest_move_of_a_host_atom_Å": 3.07, "the_cell's_moment_μB": 5, "moment_on_the_guest_μB": 4.47, "highest_filled_orbital": {"eV": 1.98, "percent_on_the_guest": 70}, "lowest_empty_orbital": {"eV": 4.38, "percent_on_the_guest": 1}}, "-2": {"is_settled": false, "nearest_atoms_Å": {"O": [1.87, 1.88, 2.07], "Li": [2.45]}, "largest_move_of_a_host_atom_Å": 1.44, "the_cell's_moment_μB": 1, "moment_on_the_guest_μB": 2.43, "highest_filled_orbital": {"eV": 3.9, "percent_on_the_guest": 31}, "lowest_empty_orbital": {"eV": 4.37, "percent_on_the_guest": 4}}}}, "HSE06": {"moments_and_shares": "Hirshfeld's and Voronoi's, in our DFT code", "by_charge": {"+7": {"is_settled": false, "nearest_atoms_Å": {"O": [1.86, 1.88, 1.9, 1.91, 1.93, 1.94]}, "largest_move_of_a_host_atom_Å": 3.17, "the_cell's_moment_μB": 2, "moment_on_the_guest_μB": 2.83, "highest_filled_orbital": {"eV": -0.04, "percent_on_the_guest": 0}, "lowest_empty_orbital": {"eV": 2.08, "percent_on_the_guest": 4}}, "+4": {"is_settled": false, "nearest_atoms_Å": {"O": [1.91, 1.91, 1.91, 1.92, 1.92, 1.92]}, "largest_move_of_a_host_atom_Å": 3.07, "the_cell's_moment_μB": 3, "moment_on_the_guest_μB": 2.87, "highest_filled_orbital": {"eV": -0.06, "percent_on_the_guest": 1}, "lowest_empty_orbital": {"eV": 3.95, "percent_on_the_guest": 51}}, "+3": {"is_settled": false, "nearest_atoms_Å": {"O": [1.94, 1.95, 1.96, 1.99, 2.11, 2.23]}, "largest_move_of_a_host_atom_Å": 3.09, "the_cell's_moment_μB": 4, "moment_on_the_guest_μB": 3.66, "highest_filled_orbital": {"eV": 0.98, "percent_on_the_guest": 40}, "lowest_empty_orbital": {"eV": 4.16, "percent_on_the_guest": 56}}, "+2": {"is_settled": false, "nearest_atoms_Å": {"O": [2.06, 2.06, 2.08, 2.31, 2.31, 2.34]}, "largest_move_of_a_host_atom_Å": 3.07, "the_cell's_moment_μB": 5, "moment_on_the_guest_μB": 4.5, "highest_filled_orbital": {"eV": 1.46, "percent_on_the_guest": 54}, "lowest_empty_orbital": {"eV": 5.53, "percent_on_the_guest": 0}}}}, "DD-RSH-CAM": {"moments_and_shares": "Hirshfeld's and Voronoi's, in our DFT code", "by_charge": {"+7": {"is_settled": false, "nearest_atoms_Å": {"O": [1.84, 1.88, 1.89, 1.91, 1.92, 1.98]}, "largest_move_of_a_host_atom_Å": 3.17, "the_cell's_moment_μB": 2, "moment_on_the_guest_μB": 3.09, "highest_filled_orbital": {"eV": -0.03, "percent_on_the_guest": 0}, "lowest_empty_orbital": {"eV": 4.03, "percent_on_the_guest": 2}}, "+4": {"is_settled": false, "nearest_atoms_Å": {"O": [1.9, 1.9, 1.9, 1.92, 1.93, 1.93]}, "largest_move_of_a_host_atom_Å": 3.08, "the_cell's_moment_μB": 3, "moment_on_the_guest_μB": 3.1, "highest_filled_orbital": {"eV": -0.05, "percent_on_the_guest": 0}, "lowest_empty_orbital": {"eV": 4.99, "percent_on_the_guest": 49}}, "+3": {"is_settled": false, "nearest_atoms_Å": {"O": [1.95, 1.95, 1.96, 1.98, 2.13, 2.21]}, "largest_move_of_a_host_atom_Å": 3.09, "the_cell's_moment_μB": 4, "moment_on_the_guest_μB": 3.76, "highest_filled_orbital": {"eV": 0.37, "percent_on_the_guest": 21}, "lowest_empty_orbital": {"eV": 5.62, "percent_on_the_guest": 55}}, "+2": {"is_settled": false, "nearest_atoms_Å": {"O": [2.07, 2.07, 2.09, 2.3, 2.3, 2.33]}, "largest_move_of_a_host_atom_Å": 3.07, "the_cell's_moment_μB": 5, "moment_on_the_guest_μB": 4.59, "highest_filled_orbital": {"eV": 0.83, "percent_on_the_guest": 36}, "lowest_empty_orbital": {"eV": 6.67, "percent_on_the_guest": 0}}, "-1": {"is_settled": false, "nearest_atoms_Å": {"O": [2.1, 2.1, 2.12, 2.17, 2.17, 2.21], "Li": [2.25], "Ta": [2.56]}, "largest_move_of_a_host_atom_Å": 0.82, "the_cell's_moment_μB": 2, "moment_on_the_guest_μB": 4.33, "highest_filled_orbital": {"eV": 5.41, "percent_on_the_guest": 0}, "lowest_empty_orbital": {"eV": 6.72, "percent_on_the_guest": 0}}, "-2": {"is_settled": false, "nearest_atoms_Å": {"O": [2.08, 2.12, 2.13, 2.14, 2.18, 2.23], "Li": [2.24], "Ta": [2.59]}, "largest_move_of_a_host_atom_Å": 1.73, "the_cell's_moment_μB": 1, "moment_on_the_guest_μB": 4.33, "highest_filled_orbital": {"eV": 5.37, "percent_on_the_guest": 2}, "lowest_empty_orbital": {"eV": 6.78, "percent_on_the_guest": 0}}}}}, "structure": {"host": {"relaxed_in": "r²SCAN", "relaxed_by": "our DFT code", "cell": {"a": 5.137, "c": 13.801}, "sites": [["Li", "6a", 0, 0, 0], ["Ta", "6a", 0, 0, 0.2171], ["O", "18b", 0.0471, 0.3436, 0.286]], "starting_structure": "a measured one from the Crystallography Open Database"}, "defect_in_r²SCAN": {"supercell_vectors_Å": [[5.137, -8.898, 0.0], [-5.137, -8.898, 0.0], [-5.137, -2.966, -9.201]], "the_16_nearest_atoms_from_the_guest_by_charge_Å": {"+7, not settled": [["O", 0.86, -1.39, -0.84], ["O", -1.65, 0.0, -0.82], ["O", 0.74, 1.5, -0.88], ["O", -0.57, -1.33, 1.27], ["O", 1.46, 0.18, 1.26], ["O", -0.81, 1.24, 1.26], ["Ta", 0.02, 0.0, 2.87], ["Ta", -2.67, 1.47, 0.37], ["Li", -0.04, 3.07, 0.38], ["Ta", 2.67, 1.59, 0.4], ["Ta", 0.04, -3.1, 0.43], ["O", -1.51, 2.65, -0.96], ["O", 3.09, 0.09, -0.92], ["O", -1.44, -2.77, -0.93], ["Li", -2.53, -1.42, 1.9], ["Li", 2.57, -1.48, 1.9]], "+4, not settled": [["O", 1.7, -0.03, -0.86], ["O", -0.86, -1.5, -0.85], ["O", -0.83, 1.51, -0.85], ["O", -1.46, 0.14, 1.27], ["O", 0.83, 1.23, 1.25], ["O", 0.6, -1.34, 1.27], ["Ta", 0.0, 0.0, 2.87], ["Li", 0.04, 2.97, 0.44], ["Ta", 2.69, 1.49, 0.35], ["Ta", -2.65, 1.55, 0.37], ["Ta", -0.04, -3.07, 0.4], ["O", 1.61, 2.71, -0.93], ["O", -3.18, 0.08, -0.93], ["O", 1.52, -2.84, -0.92], ["Ta", -2.59, -1.48, -1.9], ["Li", 2.58, -1.51, 1.92]], "+3, not settled": [["O", 1.78, 0.01, -0.77], ["O", -0.84, 1.58, -0.78], ["O", -1.43, 0.16, 1.35], ["O", 0.63, -1.34, 1.35], ["O", -0.9, -1.7, -0.82], ["O", 0.94, 1.37, 1.51], ["Ta", 0.04, 0.02, 2.91], ["Li", 0.05, 2.99, 0.55], ["Ta", -2.62, 1.55, 0.47], ["Ta", 2.66, 1.52, 0.52], ["Ta", -0.01, -3.07, 0.51], ["O", -3.15, 0.06, -0.83], ["O", 1.62, 2.74, -0.8], ["O", 1.56, -2.83, -0.81], ["Ta", -2.57, -1.51, -1.8], ["Ta", 2.57, -1.55, -1.79]], "+2, not settled": [["O", -1.04, 1.66, -0.58], ["O", -0.97, -1.72, -0.57], ["O", 1.98, -0.02, -0.58], ["O", 0.93, 1.24, 1.7], ["O", -1.55, 0.17, 1.7], ["O", 0.72, -1.46, 1.69], ["Li", 2.57, -1.51, 0.79], ["Ta", 0.01, -0.02, 3.09], ["Ta", 2.61, 1.5, 0.76], ["Ta", -0.02, -3.05, 0.75], ["Ta", -2.64, 1.52, 0.79], ["O", 1.63, 2.71, -0.57], ["O", 1.57, -2.75, -0.57], ["O", -3.21, 0.06, -0.56], ["O", 0.62, 1.51, -2.86], ["O", -1.66, -0.22, -2.87]], "-2, not settled": [["O", 1.3, 0.16, 1.34], ["O", -1.04, 0.29, -1.54], ["O", -1.47, -1.02, 1.05], ["Li", 0.25, -1.31, -2.05], ["Ta", -2.46, 0.36, -0.02], ["Ta", 0.1, -1.12, 2.36], ["Ta", 2.61, 0.43, -0.1], ["Li", 0.09, 1.96, 1.81], ["Ta", 0.26, 1.72, -2.08], ["O", 2.17, -1.11, -1.38], ["O", 0.84, -2.57, 1.07], ["O", -1.91, 1.95, 1.04], ["O", 2.14, 1.81, -1.5], ["O", -0.77, -2.8, -1.31], ["O", -0.52, 0.42, 3.33], ["O", -0.5, 3.29, -1.19]]}}}, "notes": {"on all the methods": ["Charges from +7 to −3 were calculated, in a supercell of 80 atoms whose images lie 10.3 Å apart. There, at one mean-value k-point, away from Γ, VASP relaxed 326 defect structures with PBEsol, and then, with r²SCAN, the best at each charge that the defect held. A relaxation stops, often at its first step in the second functional, once it is predicted to gain under 4 meV more in the first or 8 meV in the second (16 after its first step), and that gain is counted. One that runs out of steps may have up to 50 meV left. The size correction (after Kumagai and Oba) uses a static permittivity of 34 to 39 by axis. Of the structures in PBEsol, 208 began from random places, at charges of +7, +6, +5, +4, +3, +2, +1, −2 and −3, and 31 of these came to no usable end. An earlier best structure at each such charge was also relaxed further in PBEsol, towards a tolerance of 0.2 meV. Where PBEsol left other forms near the best there, the lowest few were relaxed in r²SCAN too. Last, 18 in PBEsol began from the best structure of a nearby charge. That stage, with its finds carried to nearby charges, lowered the first supercell's own state by 0.41 eV at +7, 0.10 eV at +5, 0.10 eV at +4, 1.05 eV at +2 and 0.20 eV at −3. Afterwards the best structure was relaxed again in r²SCAN with another net moment: 2 μB at +7, 4 μB at +3, 2 μB at −1 and 2 μB at −3. Such starting structures were picked by the spins that a hybrid or a second code had found in a first pass, by close d orbitals, or by the next charge's new spin. That gave a lower state, in the first supercell by 0.73 eV at +7 (from 0 to 2 μB) and 1.22 eV at −1 (from 0 to 2 μB). After all that, one more structure was supplied, since other runs of ours suggested a lower state or a further stable charge. At +3 there was one that we had reached by relaxations, at this charge or others, in a further search of spins on some of the structures that this study had found in PBEsol. That one was relaxed in r²SCAN in the first supercell. That lowered r²SCAN's own state by 0.48 eV at +3. Each form that we had reached so was also tried in PBEsol at any nearby charge where it seemed promising, and only the best were supplied.", "With r²SCAN, VASP also ran the states that are stable or nearly so in a larger supercell, of 190 atoms whose images lie 13.7 Å apart, but at a charge of +7, a carrier that was held in the first cell didn't stay localised there by our test, which can be too strict. So they all keep the first cell's energies, of which that state's is less sure than usual.", "But for what was supplied, only its likeliest places and some random ones were calculated, so a lower one may have been missed.", "A guest that takes a host atom's site, and leaves that atom between the others, can count as this defect too, but the search often misses such forms. The values aren't compared with those of the two as separate defects, which may cost less.", "Every value leaves out spin–orbit coupling, which in r²SCAN narrows the host's gap by 0.12 eV (3%).", "The host was relaxed with its symmetry kept. On a coarser k-mesh that both codes took, VASP's gap with the supercell's PAW files differs from our DFT code's in HSE06 by −0.098 eV (−1.8%), and in DD-RSH-CAM by −0.198 eV (−3.0%). The conduction-band bottom is set by our DFT code's gap, so depths below it from VASP's cells would change by as much against VASP's own.", "DD-RSH-CAM's share of exact exchange comes from the electronic permittivity in r²SCAN, and wasn't made self-consistent. Fitted to the screening in the random-phase approximation on r²SCAN's bands, its inverse range is 1.42 Å⁻¹.", "The search can still miss a lower structure. In 91 settled defects of a random sample, twelve further random starting structures at each charge that they held lowered the least energy at some Fermi level by over 0.1 eV in 11, in r²SCAN's first supercell. The median of those falls was 0.4 eV (17% of the gap), and the largest 1.9 eV. Counting unstable charges too, 27 of 424 states fell by over 0.1 eV. This record's search had one more round than was tested there, and how often that still misses a structure wasn't measured.", "At a charge of +7, +5, +4 and −3, the search's last stage replaced its earlier state, for a gain of under 0.5 eV. That earlier state could still be the lower in a larger supercell or a hybrid.", "To scale any error here, 0.1 eV is 1.8% of this crystal's gap in HSE06. The tests and other runs of ours that the methods' notes cite mostly used earlier builds of the programs."], "on r²SCAN": ["Aligned by the mean electrostatic potential, HSE06's valence-band top lies 0.72 eV below r²SCAN's, and its conduction-band bottom 0.38 eV above r²SCAN's, whose gap is 4.33 eV with the supercell's settings. Unless it is said below, a deep level stays put while those edges move, so its depth changes by that edge's shift.", "The level (+2/+1) isn't given: a further electron may well be held like the one before it, but this method can't show how deeply.", "At a charge of +3, with four unpaired electrons and 95% of the atoms' spin on one Mn, it has 6 O at 1.94 to 2.25 Å, and one Li atom has moved 3.1 Å away from it. At a charge of +2, with five unpaired electrons and 94% of the atoms' spin on one Mn, it has 6 O at 2.05 to 2.34 Å, and one Li atom has moved 3.1 Å away from it. At a charge of +4, with three unpaired electrons and 95% of the atoms' spin on one Mn, it has 6 O at 1.91 to 1.94 Å, and one Li atom has moved 3.1 Å away from it. At a charge of +7, with two unpaired electrons and 51% of the atoms' spin on one Mn, it has 6 O at 1.84 to 1.95 Å, and one Li atom has moved 3.1 Å away from it. At a charge of −2, with one unpaired electron and 64% of the atoms' spin on one Mn, it has 3 O at 1.87 to 2.07 Å, and one Li atom has moved 1.4 Å away from it.", "At a charge of +2 the defect can capture a hole from the valence-band top, which frees 2.74 eV. The atoms then move, by 3.0 amu^½ Å in mass-weighted distance, and give 1.41 eV to phonons, so the emission peaks at 1.33 eV. Of that relaxation, 0.38 eV is the correction for the cell's size, mostly for the ions' polarisation beyond it. The motion and its forces are only those within the cell. By the forces that set off that motion, the phonons' mean energy is 49 meV, and so the Huang–Rhys factor is 29. That makes the band 0.62 eV wide at half its height in the cold, and 0.72 eV at 300 K. The two states' parabolas cross 0.31 eV up, which is the classical barrier to capture without light. Any error in HSE06's gap passes into these energies. Stiff modes rule the phonons' mean energy, so the Huang–Rhys factor is a lower bound. This isn't the light of a transition within Mn's own d or f shells, which wasn't calculated. The hole is taken from its band's edge, though by this method it first traps itself in this crystal, by 0.79 eV, which would lower the zero-phonon line by as much. In our tests of an earlier version of this method in GaN, emission peaks were 0.15 to 0.9 eV too low, or 4 to 26% of its gap.", "Where Mn has a partly filled d or f shell, its levels are less sure, since r²SCAN misplaces such a shell. At a charge of +7 the correction for the cell's size is 2.7 eV. It takes the charge as a point, and hasn't been tested here at so high a charge, so what rests on that state is less sure than usual.", "These further numbers aren't settled. By r²SCAN's own states, at +7, +6, +5, +4, +3, +2, +1, 0, −1, −2 and −3, (+2/−2) lies 0.15 eV below the conduction-band bottom, (+2/+1) lies 0.00 eV inside the conduction band and (+1/0) lies 0.34 eV inside the conduction band.", "At a charge of +7 the last holes include some on the host's atoms, up to 5.8 Å from the guest. Their level is hardly deeper, if at all, than that of a hole in the perfect crystal, which we estimate at 0.79 eV. So that charge isn't counted. Whether a charge more positive than +4 is stable isn't known, since that turns on an energy that this method can't give. Whether a charge more negative than +1 is stable isn't known, since that turns on an energy that this method can't give.", "These numbers aren't settled, and are only for information. The charges that came out stable are +7, +4, +3, +2 and −2. With the Fermi level at the valence-band top, the formation energy came out at −14.33 eV at a charge of +7, −13.55 eV at +6, −13.16 eV at +5, −1.93 eV or less at +1, 8.75 eV at −1, 13.83 eV at −2 and 19.31 eV at −3. A bound isn't a run's energy, but that of the next charge with a weakly bound carrier added. Counted from the valence-band top, the runs put the level (+7/+4) at 0.56 eV and the level (+2/−2) at 5.28 eV.", "With the Fermi level less than 3.65 eV above the valence-band top its energy is below zero, so it would form until it had pushed the Fermi level back.", "The charge +3 is stable by only 0.06 eV, which is within this method's error, so it may not be stable at all. In such a compound of Ta, HSE06's gap may be too wide as well as too narrow, and the levels' depths err with it. The edges' error also passes into the formation energies of charged states, and of those with a shallow or localised carrier.", "The chemical potentials rest on energies at 0 K in r²SCAN, by our DFT code, of the elements, the host and any competing phases, each relaxed within its symmetry and searched for lower magnetic states in small cells. Those phases were picked from lists of known and predicted crystals by earlier calculations and learned potentials' estimates, so one may have been missed. Unmeasured cells that seem to be only the host with a little of the guest weren't counted.", "At a charge of +7, +4, +3 and +2 it has in effect taken one Li's site in the first supercell, so the atom without a site is the host's.", "Only the nearest neighbours are listed, so longer bonds may be left out."], "on HSE06": ["Our DFT code then relaxed the perfect cell and 17 of the defect's structures in HSE06, on the same lattice. The perfect cell's atoms moved by up to 0.02 Å, which gained 0.08 eV, and the defect's structures were given the same moves beforehand. The valence-band top and the gap of 5.43 eV are HSE06's by our DFT code for the crystal's own cell, whose atoms were relaxed likewise, but on a k-mesh and with its symmetry kept. That narrowed the gap by 0.01 eV.", "At a charge of +7 the last holes include some on the host's atoms, up to 5.7 Å from the guest. Their level of 0.54 eV is hardly deeper, if at all, than that of a hole in the perfect crystal, which we estimate at 0.59 eV. So that charge isn't counted. Whether a charge more positive than +4 is stable isn't known.", "At each structure's end our DFT code searched for a lower electronic state, with the net spin free. The atoms were held in that search, so it can miss a state that is lower only once they have moved. At a charge of −3 the state that counts is that search's, with opposed moments and no net spin, and lies 0.86 eV below the state with no net spin from which the search began, which is part of its gain on relaxing.", "At a charge of 0 the defect was also relaxed from the structure and spin that it has in DD-RSH-CAM, which gave no clearly lower state that it holds tightly. Last, this hybrid relaxed the defect straight from each supplied structure. At +3 that gave the state that counts, whose gain on relaxing is from there.", "As the Fermi level rises through the gap, the defect's charge seems to go from +7 to +4, then +3, then +2, then +1, then 0. (+7/+4) isn't settled, and came out 0.54 eV above the valence-band top and 4.89 eV below the conduction-band bottom. It takes more than one electron at once (negative U), and there the charge +6 lies 0.54 eV higher and +5 lies 0.10 eV higher. (+4/+3) lies 2.12 eV above the valence-band top and 3.30 eV below the conduction-band bottom. (+3/+2) lies 2.45 eV above the valence-band top and 2.97 eV below the conduction-band bottom. (+2/+1) isn't settled: at a charge of +1, a further electron may well be held like the one before it, but this method can't show by how much. (+1/0) isn't settled: at a charge of +1, a further electron may well be held like the one before it, but this method can't show by how much. It isn't known whether the defect can turn negative.", "Counting from the valence-band top, the study from r²SCAN's energies, in HSE06's gap of 5.44 eV on r²SCAN's structure, has (+7/+4) at 0.56 eV; (+4/+3) at 2.61 eV; (+3/+2) at 2.74 eV; (+2/−2) unsettled at 5.28 eV. Not all of that study's levels are settled.", "At a charge of +3, with four unpaired electrons and 91% of the atoms' spin on one Mn, it has 6 O at 1.94 to 2.23 Å, and one Li atom has moved 3.1 Å away from it. At a charge of +4, with three unpaired electrons and 94% of the atoms' spin on one Mn, it has 6 O at 1.91 Å, and one Li atom has moved 3.1 Å away from it. At a charge of +2, with five unpaired electrons and 90% of the atoms' spin on one Mn, it has 6 O at 2.06 to 2.34 Å, and one Li atom has moved 3.1 Å away from it. At a charge of +7, with two unpaired electrons and 49% of the atoms' spin on one Mn, it has 6 O at 1.86 to 1.94 Å, and one Li atom has moved 3.2 Å away from it.", "At a charge of −3 it can rearrange, but the best such structure that was found misses being stable by 0.37 eV where it comes nearest: it has 3 O at 1.87 to 2.08 Å, and one Li atom has moved 1.5 Å away from it.", "The defect's own relaxation in HSE06 gained 0.30 eV at +7, 0.58 eV at +6, 0.16 eV at +5, 0.03 eV at +4, 0.02 eV at +3, 0.01 eV at +2, 0.02 eV at +1, 0.03 eV at 0, 0.04 eV at −1, 0.04 eV at −2 and 0.92 eV at −3.", "At a charge of +3 the defect can capture an electron from the conduction-band bottom, which frees 2.97 eV. The atoms then move, by 3.2 amu^½ Å in mass-weighted distance, and give 1.76 eV to phonons, so the emission peaks at 1.22 eV. Of that relaxation, 0.40 eV is the correction for the cell's size, mostly for the ions' polarisation beyond it. The motion and its forces are only those within the cell. By the forces that set off that motion, the phonons' mean energy is 65 meV, and so the Huang–Rhys factor is 27. That makes the band 0.79 eV wide at half its height in the cold, and 0.86 eV at 300 K. The two states' parabolas cross 0.21 eV up, which is the classical barrier to capture without light. Any error in HSE06's gap passes into these energies. Stiff modes rule the phonons' mean energy, so the Huang–Rhys factor is a lower bound. This isn't the light of a transition within Mn's own d or f shells, which wasn't calculated. This hybrid's light, as it's calculated here, wasn't checked against measurement.", "Where Mn has a partly filled d or f shell, its levels are less sure, since its starting structures and spins come mostly from semilocal functionals, and a hybrid too can misplace such a shell. At a charge of +7 the correction for the cell's size is 1.2 eV. It takes the charge as a point, and hasn't been tested here at so high a charge, so what rests on that state is less sure than usual.", "These further numbers aren't settled. By HSE06's own states, at +7, +6, +5, +4, +3, +2, +1, 0, −1, −2 and −3, (+2/+1) lies 0.28 eV inside the conduction band, and (+1/0) lies 0.65 eV inside the conduction band.", "In such a compound of Ta, HSE06's gap may be too wide as well as too narrow, and the levels' depths err with it.", "The search can miss holes that are trapped on separate anions, and the hybrid was given a further start for them only where its notes say so, on one choice of atoms. So a state with several holes may lie lower than any here, by some tenths of an eV or more, which would move or add levels on the valence band's side.", "At a charge of +7, +4, +3 and +2 it has in effect taken one Li's site in the first supercell, so the atom without a site is the host's.", "Only the nearest neighbours are listed, so longer bonds may be left out."], "on DD-RSH-CAM": ["Our DFT code then relaxed the perfect cell and 16 of the defect's structures in DD-RSH-CAM, on the same lattice. The perfect cell's atoms moved by up to 0.04 Å, which gained 0.30 eV, and the defect's structures were given the same moves beforehand. The valence-band top and the gap of 6.54 eV are DD-RSH-CAM's by our DFT code for the crystal's own cell, whose atoms were relaxed likewise, but on a k-mesh and with its symmetry kept. That narrowed the gap by 0.01 eV. DD-RSH-CAM's share of exact exchange falls from 100% at short range to 22% at long range, which is the inverse of the crystal's electronic permittivity, and is half way between at 0.3 Å. Where a band edge is made of d levels whose shell isn't full, DD-RSH-CAM's gap can be far too wide: by 1 to 3 eV in the monoxides from MnO to NiO (Liu et al., 2020, J. Phys.: Condens. Matter 32, 015502). In our tests it is 0.7 eV too wide in TiO₂, whose shell is empty, and in LiCoO₂, whose cobalt has no moment, it is 6.5 eV where HSE06 gives 4.2.", "At each structure's end our DFT code searched for a lower electronic state, with the net spin free. The atoms were held in that search, so it can miss a state that is lower only once they have moved. At a charge of −1 the state that counts is that search's, with two unpaired electrons, and lies 3.98 eV below the state with no net spin from which the search began, which is part of its gain on relaxing. At a charge of −3 the state that counts is that search's, with two unpaired electrons, and lies 2.81 eV below the state with no net spin from which the search began, which is part of its gain on relaxing.", "Last, this hybrid relaxed the defect straight from each supplied structure. At +3 that gave the state that counts, whose gain on relaxing is from there.", "Its levels in DD-RSH-CAM aren't settled, since at a charge of −1 and −2 a carrier has a wide orbital, which in so small a cell gains up to 0.4 eV too much by exchange with itself.", "Counting from the valence-band top, the study from r²SCAN's energies, in HSE06's gap of 5.4 eV, has (+7/+4) at 0.56 eV; (+4/+3) at 2.61 eV; (+3/+2) at 2.74 eV; (+2/−2) unsettled at 5.28 eV. That puts (+7/+4) 4.88 eV, (+4/+3) 2.83 eV and (+3/+2) 2.70 eV below HSE06's conduction-band bottom. Not all of that study's levels are settled.", "These further numbers aren't settled. By DD-RSH-CAM's own states, at +7, +6, +5, +4, +3, +2, +1, 0, −1, −2 and −3, (+7/+4) lies 1.50 eV above the valence-band top, (+4/+3) lies 2.09 eV above the valence-band top, (+3/+2) lies 2.72 eV above the valence-band top, (+2/−1) lies 0.21 eV below the conduction-band bottom and (−1/−2) lies 0.12 eV below the conduction-band bottom. The energy of so spread an electron depends on the cell. At its one k-point, the perfect crystal's lowest empty level lies 0.23 eV above the conduction-band bottom, and the electron gains up to 0.41 eV by exchange with itself.", "At a charge of +7, +4, +3, +2 and −2 it has in effect taken one Li's site in the first supercell, so the atom without a site is the host's."]}, "run_times": ["HSE06 single point, with a search for lower states, in our DFT code (80 atoms): 482 s on 8 vCPUs (AMD EPYC).", "HSE06 relaxation, with a search for lower states, in our DFT code, 18 runs (80 to 81 atoms): 239 to 5,862 s each on 8 vCPUs (AMD EPYC, Intel Xeon).", "HSE06 band edges of the host in our DFT code (10 atoms): 16 s on 16 vCPUs (AMD EPYC).", "HSE06 relaxation of the host's own cell in our DFT code (10 atoms): 72 s on 8 vCPUs (Intel Xeon).", "HSE06 band edges of the host in our DFT code (10 atoms): 183 s on 8 vCPUs (Intel Xeon).", "DD-RSH-CAM single point, with a search for lower states, in our DFT code (80 atoms): 613 s on 8 vCPUs (AMD EPYC).", "DD-RSH-CAM relaxation, with a search for lower states, in our DFT code, 17 runs (80 to 81 atoms): 610 to 11,476 s each on 8 vCPUs (AMD EPYC, Intel Xeon).", "DD-RSH-CAM band edges of the host in our DFT code (10 atoms): 32 s on 16 vCPUs (AMD EPYC).", "DD-RSH-CAM relaxation of the host's own cell in our DFT code (10 atoms): 115 s on 8 vCPUs (AMD EPYC).", "DD-RSH-CAM band edges of the host in our DFT code (10 atoms): 120 s on 8 vCPUs (AMD EPYC).", "HSE06 relaxation, with a search for lower states, in our DFT code, 2 runs (81 atoms): 23 to 29 s each on one H100.", "HSE06 single point, with a search for lower states, in our DFT code (81 atoms): 22 s on one H100.", "DD-RSH-CAM relaxation, with a search for lower states, in our DFT code (81 atoms): 53 s on one H100.", "HSE06 single point of a reference in our DFT code (29 atoms): 1,838 s on 8 vCPUs (AMD EPYC).", "r²SCAN single point, with a search for lower states, in our DFT code, 6 runs (80 to 81 atoms): 76 to 328 s each on 8 vCPUs (AMD EPYC, AMD EPYC 9755, Intel Xeon).", "r²SCAN single point of a reference in our DFT code (29 atoms): 104 s on 8 vCPUs (AMD EPYC)."]}